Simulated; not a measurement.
{"formula": "K4InNp3S8", "space_group": "R-3m", "property": "magnetic ground state among collinear orders", "method": {"name": "r²SCAN+rVV10", "program": "dft", "known_error": "On compounds of Ce, Yb and the actinides in our tests, it told rightly whether a magnet has a net moment or is an antiferromagnet in 29 of 41, and gave moments to 30 of 43 that have no magnetic order."}, "notes": ["The moments are spins alone, and a site's is that within a sphere whose radius is about 0.4 of its atom's shortest bond.", "A label such as S1 counts that element's sites, in the structure's order.", "The values with spin–orbit coupling rest on a further run, with no atom moved and the spins started along c. All the others leave it out. A small change in an actinide's spin doesn't show that the coupling matters little.", "The polarisation is averaged over about 0.1 eV.", "A partly filled 5f shell has several states in r²SCAN, and a calculation can end in one that is up to 0.1 eV per atom above the lowest, with another gap and another ranking of the magnetic orders.", "The moments on neptunium are the spins alone, without the orbital moment, which opposes the spin and is usually as large or larger. The real moments on neptunium, and their order, may be quite different, or they may vanish.", "r²SCAN+rVV10 can give a metal moments that are too large, or that the real one lacks, and can choose the wrong order."], "caution": "Some of these results are doubtful; see the notes after them.", "structure": {"cell": {"a": 8.207, "c": 21.694}, "sites": [["K", "3a", 0, 0, 0], ["K", "9e", 0.5, 0, 0], ["In", "3b", 0, 0, 0.5], ["Np", "9d", 0.5, 0, 0.5], ["S", "6c", 0, 0, 0.2358], ["S", "18h", 0.172, 0.828, 0.0987]], "relaxed_in": "r²SCAN+rVV10", "starting_structure": "a calculated one from the Alexandria database"}, "values": {"magnetic_order": "ferromagnetic", "kind_of_order_is_decided_in_this_method": false, "net_moment_μB_per_formula_unit": 11.94, "magnetisation_T": 0.33, "site_moments_μB": {"In": 0.05, "Np": 3.62, "S1": -0.05}, "spin_polarisation_at_fermi_level_percent": 81, "with_spin_orbit": {"sizes_of_spin_moments_μB": {"Np": 3.46}, "net_spin_moment_μB_per_formula_unit": 11.5}, "without_it_on_the_same_k_points": {"sizes_of_spin_moments_μB": {"Np": 3.62}, "net_spin_moment_μB_per_formula_unit": 11.91}, "list_of_orders": [{"order": "parallel spins", "energy_meV_per_magnetic_atom": 0}, {"order": "spins opposed in none of the Np–Np pairs at 4.10 Å, none at 7.11 Å and all at 7.61 Å", "energy_meV_per_magnetic_atom": 1.2}, {"order": "spins opposed in none of the Np–Np pairs at 4.10 Å, none at 7.11 Å and half at 7.61 Å", "energy_meV_per_magnetic_atom": 24}, {"order": "spins opposed in 2/3 of the Np–Np pairs at 4.10 Å, 2/3 at 7.11 Å and 1/3 at 7.61 Å", "energy_meV_per_magnetic_atom": 33}]}, "ground_state": {"method": "r²SCAN+rVV10", "program": "dft", "energy_above_hull_meV_per_atom": 30}, "notes_on_the_results": {"notes": ["By their coarse meshes of k-points, the list's energies can be several meV off.", "The magnetic order is undecided, since the lowest states are too close to rank with confidence. One of them has opposed spins and no net moment, and the values are for another.", "No state is clearly lower than this one, of those found from seven collinear starts. The list's distances and energies, per Np, are from rougher runs with fewer k-points, on the structure relaxed from parallel spins. With the full k-points, and relaxed only where that promised a gain, the best other state lies 0.3 meV per Np lower. That is so slight that parallel spins are shown by convention. The list leaves out further states, from +34 up.", "It isn't a half-metal: the minority spin has a gap of 1.98 eV, but the Fermi level lies 0.22 eV above it. r²SCAN puts the filled 5f levels of neptunium too high and the empty ones too low, which can close a gap, and then makes its magnetic order and spin polarisation unreliable.", "Spin–orbit coupling takes the ground state's density of states at the Fermi level from 0.16 to 0.24 per eV per atom."]}}